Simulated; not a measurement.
{"formula": "CaScPt2", "space_group": "P4/mmm", "property": "electron–phonon coupling and superconductivity", "method": {"name": "Harmonic phonons and their coupling to the electrons by linear response in r²SCAN, without spin–orbit coupling, and then the isotropic Eliashberg equations, with an assumed μ* of 0.13, the conventional value (arXiv:cond-mat/9604124), which we take at the phonons' root mean square energy", "program": "dft", "known_error": "In our tests on 39 superconductors it gave 0.3 to 5.5 times the measured transition temperature, and typically 1.3 times, on 20 its λ was typically 1.5 times the value inferred from experiment, and a few metals that hardly superconduct, or don't, got transitions of up to 12 K."}, "notes": ["The mesh of phonons stands for a supercell 12 Å wide. The electrons' smearing of 0.4 eV, with which the phonons were calculated, can hide a weak charge-density wave. For the sums over the Fermi surface, the phonons and their coupling were interpolated onto a much denser mesh.", "With an eighth of the points on the mesh for the Fermi surface, λ comes out within 1%. The full mesh's density of states is within 3% of the converged one. The phonons' own mesh wasn't refined. At q = (0, 0, 0.5), q = (0.5, 0, 0.5) and q = (0.5, 0.5, 0.5) in the reciprocal axes of the cell that is given, where a distortion would double the primitive cell, the phonons are merely interpolated, so an instability there could be missed.", "Spin–orbit coupling is left out, which may matter with Pt.", "A transition temperature of zero means that none was found down to 0.1 K."], "structure": {"cell": {"a": 3.325, "c": 6.985}, "sites": [["Ca", "1a", 0, 0, 0], ["Sc", "1b", 0, 0, 0.5], ["Pt", "2h", 0.5, 0.5, 0.284]], "relaxed_in": "r²SCAN", "starting_structure": "a calculated one from the Alexandria database"}, "values": {"electron_phonon_coupling_lambda": 0.23, "lambda_by_the_element_that_moves": {"Ca": 0.03, "Sc": 0.04, "Pt": 0.16}, "three_lowest_branches_share_of_lambda_percent": 45, "most_strongly_coupled_share_of_the_zone_that_gives_half_of_lambda_percent": 43, "superconducting_temperature_K": 0.0, "superconducting_temperature_at_other_mu_star_K": {"0.10": 0, "0.16": 0}, "superconducting_temperature_anisotropic_K": 0.0, "sommerfeld_coefficient_with_phonon_enhancement_mJ_per_K2_per_mol_of_formula_units": 5.1, "states_of_both_spins_at_fermi_level_per_eV_per_atom": 0.44, "plasma_energy_eV": 6.3, "root_mean_square_fermi_speed_1e6_m_per_s": 0.81, "coupling_weighted_logarithmic_mean_phonon_energy_meV": 10, "coupling_weighted_root_mean_square_phonon_energy_meV": 15, "lambda_times_mean_square_phonon_energy_meV2": 55, "phonon_energy_below_which_half_of_lambda_lies_meV": 8.5, "highest_phonon_energy_meV": 35}, "ground_state": {"method": "r²SCAN", "program": "dft", "energy_above_hull_meV_per_atom": 0, "magnetic_order": "none"}, "run_times": {"this_property": ["r²SCAN single point (4 atoms, 128 k-points): 6 s on 4 vCPUs (Intel Xeon).", "r²SCAN relaxation (4 atoms, 486 k-points, 4 steps): 12 s on 4 vCPUs (Intel Xeon).", "r²SCAN relaxation (4 atoms, 2,700 k-points, 4 steps): 23 s on 16 vCPUs (Intel Xeon).", "r²SCAN DFPT electron–phonon coupling with its ground state, Boltzmann resistivity and Eliashberg equations (4 atoms, 432 k-points, 16-point q-mesh, 16,000-point fine k- and q-mesh): 13 min on 16 vCPUs (Intel Xeon).", "Together these used 3.6 vCPU-hours."]}}